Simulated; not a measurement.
{"formula": "CuCdF6", "space_group": "R-3", "property": "magnetocrystalline anisotropy and orbital moments", "method": {"name": "r²SCAN with spin–orbit coupling, by second variation with a local stand-in for r²SCAN's exchange–correlation kernel in the spins' response", "program": "dft", "known_error": "On 20 ferromagnetic metals in our tests, given their measured structures and orders, it had the measured easy direction for 15 and the anisotropy constant within a factor of two for 10, but another order can reverse its sign."}, "notes": ["These values belong to the calculated collinear order, which may well not be the real one, and another order would have others.", "The finest k-mesh has 1,536 points, with 118 empty bands and a smearing of 0.1 eV.", "The remaining notes are on the crystal's structure and ground state.", "Without a U, r²SCAN can turn an insulating oxide or halide with moments into a metal.", "r²SCAN can give a metal moments that are too large, or that the real one lacks, and can choose the wrong order."], "caution": "The crystal's structure or ground state is in some doubt; see the notes after the results.", "structure": {"cell": {"a": 5.04, "c": 13.968}, "sites": [["Cu", "3a", 0, 0, 0], ["Cd", "3b", 0, 0, 0.5], ["F", "18f", -0.0032, 0.2933, 0.076]], "relaxed_in": "r²SCAN", "starting_structure": "a calculated one from the Alexandria database"}, "values": {"anisotropy_constant_MJ_per_m3": null}, "ground_state": {"method": "r²SCAN", "program": "dft", "energy_above_hull_meV_per_atom": 53, "magnetic_order": "ferromagnetic"}, "notes_on_the_results": {"notes": ["None of the figures below is given as a value, since it is an oxide or a halide that comes out as a metal, which is often false and then spoils the anisotropy.", "Spin–orbit coupling is added to the collinear state by second variation. In r²SCAN the spin moments within atomic spheres are Cu 0.65; F 0.12 and 0.03 μB. The net spin moment gives μ₀M = 0.11 T.", "The easiest direction comes out as [1 −0.18 0.23]. Spins along [0.12 1 0.32] cost 0.108 meV per magnetic atom more, and along [0.99 1 −0.23], the hardest, 0.109. The barrier between the first two is K = 0.169 MJ/m³. The order has less symmetry than the crystal, and these directions are for one of its domains.", "Orbital moments within atomic spheres, in second variation, with the spins along [1 −0.18 0.23] and then along [0.12 1 0.32], and positive where parallel to the atom's spin: Cu 0.021 and 0.042; Cd 0.003 and 0.004 μB.", "The remaining notes are on the crystal's structure and ground state.", "A distortion to a lower symmetry strains the crystal by up to 2.2% and shifts atoms by up to 0.03 Å, which is averaged out in the structure that is given."]}, "run_times": {"this_property": ["r²SCAN single point with force-theorem magnetic anisotropy, 2 runs (16 atoms, 192 k-points, spin-polarised): 2.8 min and 11 min (1,536-point k-mesh for the non-self-consistent bands) on 16 vCPUs (Intel Xeon).", "pymatgen, Ewald sums of magnetic dipoles: 1 s on 4 vCPUs (AMD EPYC).", "Together these used 3.6 vCPU-hours."]}}